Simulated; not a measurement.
{"formula": "Ir2VSi", "space_group": "P4/mmm", "property": "relaxed structure and formation energy", "method": {"name": "r²SCAN", "program": "our DFT code", "known_error": "On magnetic metals in our tests, it missed measured formation enthalpies by 0.08 eV per atom and volumes by 2% on average. Its competing phases and elements may have used any of our builds. Put on one zero, their energies agreed within 0.13 meV per atom in nine of ten, but about one magnetic run in fifty ended in another state."}, "notes": ["A learned potential took the relaxation's first steps, and DFT finished it. No distortion of lower symmetry was looked for, except any that an order of spins or orbitals brings, so the crystal may be unstable against one.", "The values with spin–orbit coupling rest on a further run, with no atom moved and the spins started along c. All the others leave it out. In our tests on six compounds, our DFT code and VASP differed by 0.01 eV per atom on average in the coupling's effect on the formation energy.", "The hull is built from a list of measured and predicted phases of these elements, in the same method. Most of those were relaxed by a learned potential and then loosely by DFT, which in a few left the potential's cell as it was.", "In our tests the cohesive energies of 22 transition metals missed by 0.4 eV per atom on average, and a compound carries its elements' errors in proportion.", "The states at the Fermi level are averaged over about 0.1 eV.", "The formation energy is relative to fcc Ir, bcc V and diamond Si.", "Our list of phases has no other structure of this formula, so none was compared.", "r²SCAN can give a metal moments that are too large, or that the real one lacks, and can choose the wrong order."], "caution": "Some of these results are doubtful; see the notes after them.", "structure": {"cell": {"a": 2.814, "c": 6.806}, "sites": [["Ir", "2g", 0, 0, 0.2823], ["V", "1c", 0.5, 0.5, 0], ["Si", "1d", 0.5, 0.5, 0.5]], "relaxed_in": "r²SCAN", "before_relaxation": {"source": "a calculated one from the Alexandria database", "space_group": "P4/mmm", "cell": {"a": 2.816, "c": 6.855}, "sites": [["Ir", "2g", 0, 0, 0.2777], ["V", "1c", 0.5, 0.5, 0], ["Si", "1d", 0.5, 0.5, 0.5]]}}, "values": {"formation_energy_eV_per_atom": -0.634, "energy_above_hull_meV_per_atom": 74, "cohesive_energy_eV_per_atom": 6.53, "band_gap_eV": 0.0, "states_at_fermi_level_per_eV_per_atom": 0.36, "unenhanced_sommerfeld_coefficient_mJ_per_K2_per_mol_of_atoms": 0.84, "density_g_per_cm3": 14.28, "volume_Å3_per_atom": 13.47, "magnetic_order": "antiferromagnetic", "kind_of_order_is_decided_in_this_method": true, "net_moment_μB_per_formula_unit": 0.0, "formation_energy_with_spin_orbit_eV_per_atom": -0.612, "band_gap_with_spin_orbit_eV": 0.0, "states_at_fermi_level_with_spin_orbit_per_eV_per_atom": 0.38, "dimensions_of_bonding": 3, "is_polar": false, "nearest_neighbours_Å": {"Ir–Si": 2.48, "Ir–V": 2.77}, "neighbours": {"Ir": "4 Si at 2.48 Å, 4 V at 2.77 Å and 5 Ir (4 at 2.81 and 1 at 2.96 Å)", "V": "8 Ir at 2.77 Å and 4 V at 2.81 Å [cuboctahedron]", "Si": "8 Ir at 2.48 Å and 4 Si at 2.81 Å [distorted cuboctahedron]"}, "shortest_distances_of_other_pairs_Å": {"V–Si": 3.4}, "lowest_mixture_of_other_formulas": [{"formula": "VIrSi", "space_group": "Pnma", "share_of_atoms": 0.536, "formation_energy_eV_per_atom": -0.799, "structure_is_by_analogy": true}, {"formula": "VIr3", "space_group": "P6_3/mmc", "share_of_atoms": 0.286, "formation_energy_eV_per_atom": -0.554, "structure_is_from": "the Materials Project"}, {"formula": "Ir3Si2", "space_group": "P-3m1", "share_of_atoms": 0.179, "formation_energy_eV_per_atom": -0.68, "structure_is_by_analogy": true}], "energy_above_that_mixture_meV_per_atom": 74}, "notes_on_the_results": {"notes": ["The VIr₃ in the mixture lies 19 meV per atom below a measured form, which is in space group Pm-3m (COD 1538096).", "In its magnetic order, a distortion strains the crystal by up to 0.2%, which is averaged out in the structure that is given."]}, "run_times": {"relaxation_and_ground_state": ["The learned potential PET-OMat, first guess at the structure, which DFT may not use (4 atoms): 8 s on 4 vCPUs (AMD EPYC).", "Our DFT code, r²SCAN single point, 13 runs: from 3 s (4 atoms, 192 k-points, spin-polarised) to 8 s (8 atoms, 400 k-points, spin-polarised, light settings) on 4 vCPUs (AMD EPYC), summing to 66 s.", "Our DFT code, r²SCAN single point, 2 runs (spin-polarised): 10 s (8 atoms, 840 k-points) and 12 s (16 atoms, 192 k-points, light settings) on 16 vCPUs.", "Our DFT code, r²SCAN relaxation (4 atoms, 726 k-points, spin-polarised, 6 steps): 9 s on 4 vCPUs (AMD EPYC).", "Our DFT code, r²SCAN relaxation, 3 runs (spin-polarised): from 13 s (8 atoms, 360 k-points, 6 steps) to 17 s (4 atoms, 3,888 k-points, 6 steps) on 16 vCPUs, summing to 45 s.", "Our DFT code, r²SCAN single point with band energies (8 atoms, 840 k-points, bands at 316 k-points, spin-polarised): 14 s on 16 vCPUs (AMD EPYC).", "Our DFT code, r²SCAN single point with density of states (8 atoms, 150 k-points, 1,200-point k-mesh for the density of states, spin-polarised): 13 s on 16 vCPUs (Intel Xeon).", "Our DFT code, r²SCAN+SOC single point with density of states (8 atoms, 150 k-points, 1,200-point k-mesh for the density of states): 28 s on 16 vCPUs (Intel Xeon).", "Together these used 38 vCPU-minutes."]}}